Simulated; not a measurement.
{"formula": "CaCu3Co4O12", "space_group": "Im-3", "property": "vacancy", "of": {"defect": "O vacancy", "charge": 0}, "method": {"name": "r²SCAN+U (U = 2.3 eV on Co) supercell, relaxed in a fixed cell", "program": "dft", "known_error": ""}, "notes": ["It is in a ferromagnetic supercell of 80 atoms that repeats every 10.0 Å.", "The crystal is a metal, so the vacancy's electrons weren't started on chosen atoms, where a U might hold them.", "With a U, the energy of elemental O has a shift that is fitted to measured formation enthalpies.", "The remaining notes are on the crystal's structure and ground state.", "r²SCAN binds monovalent Cu in oxides too weakly against divalent Cu and the metal, by about 0.1 eV for each Cu atom in our test against measurement. So it makes Cu₂O unstable against CuO and Cu, though the real one is stable.", "r²SCAN+U can choose the wrong magnetic order, or give one to a crystal that really has none."], "caution": "Some of these results are doubtful; see the notes after them.", "values": {"formation_energy_with_its_atom_put_in_its_element_eV": 1.76, "the_same_with_no_atom_moved_eV": 2.51, "element_as": "O₂'s fitted energy", "change_of_net_moment_muB": null}, "structure": {"cell": {"a": 7.089}, "sites": [["Ca", "2a", 0, 0, 0], ["Cu", "6b", 0, 0.5, 0.5], ["Co", "8c", 0.25, 0.25, 0.25], ["O", "24g", 0, 0.1751, 0.3095]], "relaxed_in": "r²SCAN+U (U = 2.3 eV on Co)", "starting_structure": "a calculated one from the Materials Project"}, "ground_state": {"method": "r²SCAN+U", "program": "dft", "energy_above_hull_meV_per_atom": 47, "magnetic_order": "ferromagnetic"}, "notes_on_the_results": {"notes": ["Those differ slightly, which adds to the error of any difference between the runs, and can by itself fail a check.", "A magnetic order or a slight distortion makes its O atoms unlike, and this is the cheapest that was calculated.", "Relaxing moves the nearest atoms: 1 Cu by 0.07 Å outwards; 2 Co by 0.14 Å outwards.", "It changes the crystal's net moment by −1.38 μB. The supercell loses most of its net moment, so a lone defect's effect on the moment may be very different.", "A learned potential (PET-OMat) gave DFT its first guesses, and found no other low minimum by pushing the atoms around this vacancy. Also relaxed: another O, at the same energy (its largest move is O's 0.22 Å); a third O, 0.01 eV higher (its largest move is O's 0.21 Å).", "Low-spin Co may turn high-spin when it takes an electron. No run began with that state, which might be lower.", "The crystal lies above a mixture that has elemental O, so O's chemical potential in it may be above the element's, which would raise the energy by as much.", "The remaining notes are on the crystal's structure and ground state.", "One compound that might be among its lowest competing phases, Cu₅Co₁₉O₃₂ (structure by analogy, space group R3m, with 56 atoms in its primitive cell), went uncalculated, so the energy above the hull may be too low.", "In its magnetic order, a distortion strains the crystal by up to 0.2%, which is averaged out in the structure that is given.", "The ground state's Fermi level lies about 0.2 eV below a gap of about 0.5 eV, with 1 hole between them for every 20 atoms.", "The crystal comes out as a metal with its U, which suits insulators: a U favours moments, and an order of charges or orbitals that would open a gap can be missed."]}, "run_times": {"this_property": ["The learned potential PET-OMat, relaxations of a supercell with a vacancy (79 atoms, 3 defect positions): 57 s on 16 vCPUs (AMD EPYC).", "r²SCAN+U relaxation in a fixed cell, 4 runs (3×3×3 k-mesh, spin-polarised): from 4.1 min (80 atoms, 5 steps) to 8.6 min (79 atoms, 6 steps) on 16 vCPUs (AMD EPYC), summing to 24 min.", "r²SCAN+U single point, 6 runs (spin-polarised): from 50 s (20 atoms, 768 k-points) to 42 min (79 atoms, 192 k-points) on 16 vCPUs (AMD EPYC), summing to 1.8 h.", "r²SCAN+U single point (20 atoms, 108 k-points, spin-polarised): 28 s on 4 vCPUs (AMD EPYC).", "r²SCAN+U single point, with its SCF unconverged (79 atoms, 3×3×3 k-mesh, spin-polarised): 18 min on 16 vCPUs (AMD EPYC).", "r²SCAN+U single point (79 atoms, 3×3×3 k-mesh, spin-polarised): 36 min on 32 vCPUs (AMD EPYC).", "Together these used 60 vCPU-hours.", "Its runs, timed or not, include those on the perfect crystal, but not any shared ones behind its element's energy."]}}